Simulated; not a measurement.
{"formula": "TbCu4In", "space_group": "F-43m", "property": "surface energy and work function", "of": {"face": "(1 1 0)", "terminations": ["2 Cu, with TbCu2In at 1.27 Å beneath it as cut", "TbCu2In, with 2 Cu at 1.27 Å beneath it as cut"]}, "method": {"name": "r²SCAN on a slab", "program": "our DFT code", "known_error": "In our r²SCAN tests, work functions were 0.2 eV too low on average and up to 0.7 (37 faces of 16 crystals), and five elements' mean surface energies within 21% of measurement; compounds' are untested."}, "notes": ["The surface stress is rough: in our test on one face of a metal, it went from 0.8 to 1.9 N/m with the mesh and the thickness.", "The cut breaks 19.2 Cu–In (2.98 Å), 19.2 Tb–Cu (2.98 Å), 16.5 Cu–Cu (2.53 to 2.55 Å) and 5.5 Tb–In (3.11 Å) bonds per nm², for the two new faces together.", "The slab's two sides differ, so its energy and stress are their means, and any pair of numbers is in the order of the terminations.", "The slab is bare and stoichiometric. A learned potential (PET-OMat) chose its cut and starting positions, from which r²SCAN relaxed it, with its middle held. A reconstruction may have been missed, and no other thickness was tried.", "The remaining notes are on the crystal's structure and ground state.", "Tb is calculated as trivalent, with its 4f electrons held in the core, so their moment and levels are left out. Its PAW file is pslibrary's, regenerated with an added f projector that was set by agreement with VASP."], "values": {"mean_surface_energy_J_per_m2": 1.6, "work_function_eV": [4.33, 3.79], "mean_tensile_surface_stress_averaged_over_directions_N_per_m": 1.2, "outer_atoms_move_out_from_slab_middle_A": [{"Cu": -0.23}, {"Tb": 0.03, "Cu": -0.2, "In": 0.13}]}, "structure": {"cell": {"a": 7.178}, "sites": [["Tb", "4a", 0, 0, 0], ["Cu", "16e", 0.6245, 0.6245, 0.6245], ["In", "4c", 0.25, 0.25, 0.25]], "relaxed_in": "r²SCAN", "starting_structure": "a calculated one from the Materials Project", "slab": {"atoms": 30, "thickness_A": 12.7, "surface_cell": {"a": 5.08, "b": 7.18, "gamma": 90.0}}}, "ground_state": {"method": "r²SCAN", "program": "our DFT code", "energy_above_hull_meV_per_atom": 0, "magnetic_order_without_4f_moments": "none"}, "notes_on_the_results": {"notes": ["Another cut of this face gives 1.56 J/m²."]}, "run_times": {"this_property": ["The learned potential PET-OMat, first guess at the structure, which DFT may not use (6 atoms): 9 s on 4 vCPUs (AMD EPYC).", "The learned potential PET-OMat, screening and relaxations of candidate slabs, 4 runs (at most 112 atoms): from 45 s (1 face) to 2.5 min (7 faces) on 16 vCPUs (AMD EPYC), summing to 4.9 min.", "Our DFT code, r²SCAN relaxation in a fixed cell, 6 runs (cell with vacuum): from 25 s (24 atoms, 64 k-points, 4 steps) to 74 s (30 atoms, 48 k-points, 5 steps) on 16 vCPUs (AMD EPYC), summing to 5.2 min.", "Our DFT code, r²SCAN single point, 7 runs: from 32 s (24 atoms, 121 k-points, cell with vacuum) to 85 s (30 atoms, 88 k-points, cell with vacuum) on 16 vCPUs (AMD EPYC), summing to 6.5 min.", "Our DFT code, r²SCAN single point, 3 runs (6 atoms): from 65 s (1,936 k-points) to 2.2 min (2,288 k-points) on 4 vCPUs (AMD EPYC), summing to 4.5 min.", "Together these used 4.7 vCPU-hours.", "These runs were for 6 cuts of its faces together."]}}